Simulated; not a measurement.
{"formula": "MgGa2SiN4", "space_group": "I-42m", "property": "point defect", "of": {"defect": "N vacancy"}, "method": {"name": "DD-RSH-CAM supercell at one k-point, with the atoms held where r²SCAN left them after a search in PBEsol, and corrected for its size", "program": "VASP 6.6.1, with our DFT code for the band gap and the permittivities, and pydefect 0.10.1 for the correction", "known_error": "Seven anion vacancies' levels were 0.2 eV from measured ones on average."}, "notes": ["Charges from +3 to −3 were calculated, in a supercell of 80 atoms whose images lie 9.6 Å apart. There, at one mean-value k-point, away from Γ, VASP relaxed 19 defect structures with PBEsol, and then, with r²SCAN, the best at each charge that the defect held. A relaxation stops, often at its first step in the second functional, once it is predicted to gain under 4 meV more in the first or 8 meV in the second, and that gain is counted. One that runs out of steps may have up to 50 meV left. The size correction (after Kumagai and Oba) uses a static permittivity of 8.8 to 9.5 by axis.", "The remaining notes are on the crystal's structure and ground state.", "The gap in r²SCAN is typically 20 to 30% too narrow, by our tests."], "caution": "Some of these results are doubtful; see the notes after them.", "structure": {"cell": {"a": 4.538, "c": 8.505}, "sites": [["Mg", "2a", 0, 0, 0], ["Ga", "4d", 0, 0.5, 0.25], ["Si", "2b", 0, 0, 0.5], ["N", "8i", 0.2211, 0.2211, 0.3793]], "relaxed_in": "r²SCAN", "starting_structure": "a calculated one from the Alexandria database"}, "values": {"host_band_gap_eV": 4.83, "stable_charges": [3, 2, 1, 0, -1], "transition_levels": [{"charges": "+3/+2", "above_valence_band_eV": 1.13, "below_conduction_band_eV": 3.7}, {"charges": "+2/+1", "above_valence_band_eV": 1.27, "below_conduction_band_eV": 3.56}, {"charges": "+1/0", "above_valence_band_eV": 3.9, "below_conduction_band_eV": 0.92}, {"charges": "0/-1", "above_valence_band_eV": 4.38, "below_conduction_band_eV": 0.45}]}, "ground_state": {"method": "r²SCAN", "program": "our DFT code", "energy_above_hull_meV_per_atom": 29, "magnetic_order": "none"}, "notes_on_the_results": {"notes": ["VASP then ran DD-RSH-CAM on seven of the defect's structures and on the perfect cell, with the atoms held. Those are the states that were stable in r²SCAN or might become so, and the hybrid hasn't tested any other charge. The valence-band top is the perfect cell's highest level, moved by r²SCAN's step from its k-point to the true top, and the gap of 4.8 eV is DD-RSH-CAM's by our DFT code. DD-RSH-CAM's share of exact exchange falls from 100% at short range to 21% at long range, which is the inverse of the crystal's electronic permittivity, and is half way between at 0.3 Å.", "As the Fermi level rises through the gap, the defect's charge goes from +3 to +2, then +1, then 0, then −1. (+3/+2) lies 1.13 eV above the valence-band top and 3.70 eV below the conduction-band bottom. (+2/+1) lies 1.27 eV above the valence-band top and 3.56 eV below the conduction-band bottom. (+1/0) lies 3.90 eV above the valence-band top and 0.92 eV below the conduction-band bottom. (0/−1) lies 4.38 eV above the valence-band top and 0.45 eV below the conduction-band bottom.", "Counting from the valence-band top, the study from r²SCAN's energies, in HSE06's gap of 4.2 eV, has (+3/+2) at 0.59 eV; (+2/+1) at 0.77 eV; (+1/0) at 3.25 eV; (0/−1) at 3.79 eV. That puts (+3/+2) 3.61 eV, (+2/+1) 3.42 eV, (+1/0) 0.94 eV and (0/−1) 0.40 eV below HSE06's conduction-band bottom.", "At a charge of +3, its nearest Si (at first 1.75 Å away) moves about 0.45 Å outwards, its 2 nearest Ga (at first 1.95 Å away) move about 0.4 Å outwards, and its nearest Mg (at first 2.06 Å away) moves about 0.25 Å outwards. At a charge of +2, with one unpaired electron and 58% of the atoms' spin on two Ga and five N, its nearest Si (at first 1.75 Å away) moves about 0.25 Å outwards, its 2 nearest Ga (at first 1.95 Å away) move about 0.2 Å outwards, and its nearest Mg (at first 2.06 Å away) moves about 0.1 Å outwards. At a charge of +1, its nearest Si (at first 1.75 Å away) moves about 0.1 Å outwards, its 2 nearest Ga (at first 1.95 Å away) move by under 0.05 Å on average, and its nearest Mg (at first 2.06 Å away) moves by under 0.05 Å on average. At a charge of 0, with one unpaired electron and 36% of the atoms' spin on one Ga, its nearest Si (at first 1.75 Å away) moves by under 0.05 Å on average, its 2 nearest Ga (at first 1.95 Å away) move about 0.05 Å inwards, and its nearest Mg (at first 2.06 Å away) moves about 0.05 Å inwards. At a charge of −1, its nearest Si (at first 1.75 Å away) moves by under 0.05 Å on average, its 2 nearest Ga (at first 1.95 Å away) move about 0.15 Å inwards, and its nearest Mg (at first 2.06 Å away) moves about 0.15 Å inwards.", "The charge +2 is stable by only 0.07 eV, which is within this method's error, so it may not be stable at all."]}, "run_times": {"this_property": ["Our DFT code, r²SCAN DFPT permittivity and Born charges with their ground state (8 atoms, 5×5×5 k-mesh, further k-points of its own for the field's response): 12 s on 4 vCPUs (AMD EPYC).", "Our DFT code, RPA@r²SCAN dielectric matrix at one q-point with its ground state (8 atoms, 9 k-points, 786 empty bands, 150 eV screening cutoff): 14 s on 4 vCPUs (AMD EPYC).", "Our DFT code, DD-RSH-CAM single point (8 atoms, 75 k-points): 11 s on 16 vCPUs (Intel Xeon).", "Our DFT code, DD-RSH-CAM's screened stand-in single point with band energies (8 atoms, 75 k-points, bands at 3 k-points): 48 s on 16 vCPUs (Intel Xeon).", "Our DFT code, r²SCAN single point (8 atoms, 5×5×5 k-mesh): 7 s on 4 vCPUs (AMD EPYC).", "Our DFT code, HSE06 single point with band energies (8 atoms, 75 k-points, bands at 3 k-points): 24 s on 16 vCPUs (AMD EPYC).", "Our DFT code, r²SCAN single point with band energies (8 atoms, 245 k-points, bands at 4 k-points): 8 s on 4 vCPUs (AMD EPYC).", "Our DFT code, r²SCAN DFPT Γ-point phonons, permittivity and Born charges with their ground state (8 atoms, 5×5×5 k-mesh, further k-points of its own for the field's response): 4 s on one H100 GPU.", "pydefect, finite-size charge corrections, 28 runs: 2 to 3 s each on 4 vCPUs, summing to 70 s.", "Its runs, timed or not, include those on the perfect crystal, and the semilocal search for the defect's structures."]}}